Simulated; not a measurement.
{"formula": "Ag2In2Te3Se", "space_group": "C2", "property": "phonon spectrum", "method": {"name": "harmonic phonons by finite displacements in r²SCAN+rVV10", "program": "The DFT code for the forces and phonopy 4.13 for the dynamical matrices, with our own scripts for the force constants, their interpolation and the sums", "known_error": "In our tests of r²SCAN on insulators without moments, the highest optical frequency at Γ, without any longitudinal shift, was typically 1.3% from the measured one (91 crystals) and the entropy at 298 K 1.2% (62), with nine in ten within about 6 and 4%, but one soft polar mode was 30% too low. Those tests had phonopy's usual interpolation, and not this one, which hasn't been tested against measurement. It's least sure for the softest sound waves, which it can make too stiff or too soft, and so for the displacements, above all in layers, chains or molecules."}, "notes": ["The force constants are from frozen waves at 6 distinct wavevectors, on a superlattice that is at least 12 Å across. One further wave was calculated apart, and the interpolation doesn't use it.", "The LO–TO splitting is from Born charges and ε∞ found by perturbation theory with r²SCAN.", "The optical frequencies at Γ are without the shift of the longitudinal modes.", "The sums over the modes are given whether or not the crystal survives to each temperature, and leave out anharmonicity and thermal expansion.", "An instability between the calculated wavevectors could be missed, as could a weak one to a uniform strain.", "The Debye temperature is that of a Debye spectrum with the same mean frequency, and can lie far from the usual one, which rests on the sound waves.", "Wavevectors q are in the reciprocal axes of the conventional cell.", "The values leave out spin–orbit coupling.", "The remaining notes are on the crystal's structure and ground state.", "r²SCAN+rVV10 puts Cu's and Ag's filled d levels too high, so such a compound's gap is typically 0.6 to 1.1 eV too narrow, and can close.", "With spin–orbit coupling a gap in r²SCAN+rVV10 is usually too narrow, so it needn't be nearer the real one than the gap without."], "structure": {"cell": {"a": 13.973, "b": 6.412, "c": 6.362, "beta": 116.46}, "sites": [["Ag", "4c", 0.1181, 0, 0.8545], ["In", "4c", 0.1224, 0.4795, 0.381], ["Te", "2a", 0, 0.7389, 0], ["Te", "4c", 0.2502, 0.7359, 0.7578], ["Se", "2b", 0, 0.2462, 0.5]], "relaxed_in": "r²SCAN+rVV10", "starting_structure": "a calculated one from the Open Quantum Materials Database"}, "values": {"has_imaginary_modes": false, "highest_frequency_cm-1": 209, "optical_frequencies_at_gamma_cm-1": [24, 25, 43, 50, 53, 53, 103, 106, 120, 125, 129, 133, 134, 143, 152, 167, 168, 170, 171, 190, 196], "highest_longitudinal_frequency_at_gamma_cm-1": 209, "frequencies_at_zone_boundary_cm-1": {"q = (1, 0, 0)": [22, 23, 34, 35, 36, 37, 38, 39, 77, 80, 107, 112, 129, 133, 134, 140, 145, 155, 169, 170, 173, 176, 192, 203], "q = (1/2, 1/2, 1/2)": [24, 24, 28, 29, 32, 34, 49, 50, 92, 92, 101, 103, 127, 130, 132, 142, 146, 155, 167, 170, 171, 173, 191, 199], "q = (1, 0, 1/2)": [26, 29, 32, 39, 42, 45, 50, 53, 80, 83, 101, 107, 125, 127, 134, 137, 148, 154, 164, 166, 174, 179, 192, 204], "q = (1/2, 1/2, 0)": [26, 29, 32, 37, 41, 46, 51, 53, 80, 83, 101, 106, 124, 131, 133, 140, 143, 154, 165, 167, 176, 178, 194, 199], "q = (0, 0, 1/2)": [28, 29, 32, 36, 43, 44, 53, 54, 79, 81, 102, 104, 126, 131, 135, 139, 140, 156, 166, 168, 173, 180, 191, 200]}, "dispersion_cm-1": {"(ζ, 0, 0)": {"ζ = 0": [0, 0, 0, 24, 25, 43, 50, 53, 53, 103, 106, 120, 125, 133, 133, 134, 144, 155, 167, 170, 171, 173, 190, 204], "ζ = 1/4": [12, 12, 20, 24, 26, 42, 49, 51, 52, 104, 107, 117, 126, 133, 133, 134, 144, 155, 168, 170, 171, 173, 190, 204], "ζ = 1/2*": [19, 19, 26, 26, 37, 43, 46, 47, 48, 104, 106, 112, 127, 133, 133, 136, 145, 155, 168, 170, 172, 174, 191, 203], "ζ = 3/4*": [22, 24, 29, 30, 36, 41, 42, 43, 61, 93, 107, 111, 128, 133, 134, 138, 145, 155, 169, 170, 173, 175, 192, 203], "ζ = 1": [22, 23, 34, 35, 36, 37, 38, 39, 77, 80, 107, 112, 129, 133, 134, 140, 145, 155, 169, 170, 173, 176, 192, 203]}, "(0, ζ, 0)": {"ζ = 0": [0, 0, 0, 24, 25, 43, 50, 53, 53, 103, 107, 120, 125, 129, 133, 136, 143, 152, 168, 169, 170, 178, 196, 196], "ζ = 1/4*": [19, 20, 27, 30, 39, 41, 51, 53, 53, 100, 103, 116, 124, 130, 135, 137, 141, 153, 165, 168, 174, 178, 196, 197], "ζ = 1/2*": [28, 29, 30, 34, 43, 48, 50, 52, 75, 92, 94, 109, 124, 131, 133, 139, 143, 154, 165, 167, 177, 177, 195, 198], "ζ = 3/4*": [25, 28, 33, 35, 40, 41, 43, 47, 82, 83, 101, 108, 126, 132, 133, 139, 145, 155, 167, 170, 173, 176, 194, 201], "ζ = 1": [22, 23, 34, 35, 36, 37, 38, 39, 77, 80, 107, 112, 129, 133, 134, 140, 145, 155, 169, 170, 173, 176, 192, 203]}, "(0, 0, ζ)": {"ζ = 0": [0, 0, 0, 24, 25, 43, 50, 53, 53, 104, 106, 120, 125, 129, 133, 134, 143, 158, 167, 170, 171, 179, 190, 198], "ζ = 1/8*": [10, 13, 22, 26, 27, 42, 50, 53, 53, 104, 105, 117, 127, 129, 133, 135, 143, 157, 167, 169, 171, 179, 190, 198], "ζ = 1/4*": [19, 23, 28, 30, 41, 43, 49, 52, 54, 100, 103, 112, 128, 129, 134, 137, 142, 156, 167, 169, 173, 179, 191, 199], "ζ = 3/8*": [25, 29, 29, 35, 41, 46, 53, 54, 64, 92, 102, 106, 127, 131, 135, 138, 140, 155, 167, 169, 173, 180, 191, 200], "ζ = 1/2": [28, 29, 32, 36, 43, 44, 53, 54, 79, 81, 102, 104, 126, 131, 135, 139, 140, 156, 166, 168, 173, 180, 191, 200]}}, "density_of_states": {"bin_width_cm-1": 20, "percent_of_modes": [1, 20, 14, 2, 7, 7, 16, 9, 17, 6, 2]}, "mean_frequency_cm-1": 107, "mean_frequency_by_element_cm-1": {"Ag": 77, "In": 116, "Te": 109, "Se": 144}, "debye_temperature_of_the_mean_frequency_K": 205, "widest_gap_cm-1": 10, "branch_groups": [{"branches": 18, "range_cm-1": [0, 158], "kinetic_energy_percent": {"Te": 39, "Ag": 33, "In": 18}}, {"branches": 4, "range_cm-1": [164, 180], "kinetic_energy_percent": {"In": 50, "Te": 48}}, {"branches": 2, "range_cm-1": [190, 209], "kinetic_energy_percent": {"Se": 59, "In": 37}}], "zero_point_energy_meV_per_atom": 19.9, "vibrational_free_energy_meV_per_atom": {"50 K": 18, "100 K": 9, "200 K": -23, "298 K": -66, "600 K": -242, "1000 K": -537}, "vibrational_entropy_J_per_K_mol_atoms": {"50 K": 10.7, "100 K": 22.1, "200 K": 37.4, "298 K": 46.9, "600 K": 64.1, "1000 K": 76.8}, "isochoric_heat_capacity_J_per_K_mol_atoms": {"50 K": 12.8, "100 K": 19.9, "200 K": 23.4, "298 K": 24.2, "600 K": 24.8, "1000 K": 24.9}, "isochoric_specific_heat_at_298_K_J_per_g_K": 0.214, "mean_on_site_force_constant_N_per_m": {"Ag": 50, "In": 118, "Te": 110, "Se": 112}, "rms_displacement_along_one_axis_at_298_K_Å": {"Ag": 0.192, "In": 0.138, "Te": 0.14, "Se": 0.139}, "rms_displacement_along_one_axis_at_0_K_Å": {"Ag": 0.056, "In": 0.045, "Te": 0.044, "Se": 0.047}, "rms_displacement_by_axis_at_298_K_Å": {"Ag": {"a": 0.19, "b": 0.19, "c": 0.197}, "In": {"a": 0.133, "b": 0.141, "c": 0.141}, "Te": {"a": 0.147, "b": 0.14, "c": 0.135}, "Se": {"a": 0.129, "b": 0.135, "c": 0.141}}}, "ground_state": {"method": "r²SCAN+rVV10", "program": "dft", "energy_above_hull_meV_per_atom": 6, "magnetic_order": "none"}, "notes_on_the_results": {"notes": ["For the interpolation, each force constant, apart from the dipoles' part, which is summed by Ewald's method, is shared among its pair's periodic images, with weights that fall as the seventh power of their distance, and the shares are then adjusted to meet Born and Huang's conditions of rotational invariance and zero stress. That leaves the modes at the superlattice's own wavevectors as they were calculated.", "Calculated apart, the lowest mode is 12 cm⁻¹ at q = (1/4, 0, 0), where the interpolation gives 10.", "The zone's boundary is listed only where a wave doubles the cell. The softest mode there has 63% of its kinetic energy on Ag and 30% on Te. Ag moves furthest.", "The dispersion's lines are in the reciprocal axes of the conventional cell, and run from Γ up to the wave that doubles the primitive cell. A point with * is interpolated, which is least sure for the lowest branches, and can make a real mode imaginary, or an imaginary one real. At ζ = 0 the longitudinal modes have their shift for that direction."]}, "run_times": {"this_property": ["r²SCAN+rVV10 single point, 127 runs: from 18 s (8 atoms, 256 k-points) to 7.0 min (64 atoms, 40 k-points) on 16 vCPUs, summing to 2.4 h.", "r²SCAN DFPT permittivity and Born charges with their ground state (8 atoms, 147 k-points, further k-points of its own for the field's response): 3.6 min on 16 vCPUs (AMD EPYC).", "phonopy, phonon spectrum and thermal properties from given force constants (8 atoms): 3 s on 4 vCPUs (AMD EPYC).", "phonopy, phonon spectrum and thermal properties from given force constants (8 atoms): 9 s on 1 vCPU (Intel Xeon).", "phonopy, phonon density of states from given force constants (8 atoms): 4 s on 1 vCPU (Intel Xeon).", "phonopy, phonon dispersion from given force constants (8 atoms): 1 s on 1 vCPU (Intel Xeon).", "Together these used 40 vCPU-hours."]}}